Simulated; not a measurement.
{"step": "Ru(acac)2(CO)2* → Ru(acac)(CO)2* + acac*", "covered_by": "acac*, 2 in the cell, or 1.2 a nm²", "abbreviations": {"acac": "acetylacetonate, C5H7O2"}, "face": "Ru(10-15)", "about": "Part of a network of reactions for the thermal atomic layer deposition of Ru on itself. The slab was cut from the crystal at rev-vdW-DF2's lattice (a = 2.711, c = 4.276 Å), and is 7.2 Å thick, with its lowest 50% of atoms held. It has narrow (0001) terraces, between steps of both close-packed sorts. In rev-vdW-DF2's tests of this slab with Cl, CO and an adatom, a finer k-mesh than the energies' moved an energy of adsorption by up to 0.01 eV (0.6%), a wider cell (where the site was the same) by 0.01 eV (0.6%), and more held layers by 0.13 eV (7.0%), where the percentages are of those energies' mean size.", "method": "Plane-wave PAW DFT in our DFT code. rev-vdW-DF2 made the structures and vibrations, from starts that learned potentials proposed, and r²SCAN+rVV10, optB88-vdW and RPBE are single points on those structures. optB88-vdW is close kin to rev-vdW-DF2, so their agreement shows little. RPBE has no dispersion, so it binds large fragments too weakly, to the slab and to each other. A star marks what is adsorbed. Energies are electronic, with no zero-point energy unless they say so. PET-MAD ran with D3 dispersion. The slab is Ru100, with its lowest 50 atoms held, in a cell of 1.69 nm² by 27.5 Å, with a dipole correction. Its k-mesh is 2×2 shifted for structures and 2×2 shifted for energies, which are extrapolated from a Gaussian smearing of 0.2 eV. Each energy had a search for lower electronic states. rev-vdW-DF2's also tested for a magnet, and the other methods have spin only where it found one. In a bond or a structure the slab's atoms are marked (s) and the layer's (l), and z is from the slab's highest atom under the layer alone. Atoms count as bonded within 1.22 times the sum of their covalent radii plus 0.1 Å, and hollows of different stacking aren't told apart. Wavenumbers are with the slab held still, so by the reduced mass the stretch of a bond to one of its atoms is too low, by up to about half where that atom is much the lighter. The layer is held still too, so the stretch of a heavy atom's bond to one of its light atoms can be several times too low. The layer's copies are spectators, and whatever the equation names is added to them. Every structure has that same count, which stay whole on the slab but are arranged anew, and its energy is taken against the layer alone, as its own search arranged it, which needn't be the lowest way. What is added can squeeze the spectators into the rest of a small cell, which can cost more than on a wide face at this coverage. Only a metal atom that is added, bare or in a complex, may bond to spectators, and not if one of its ligands is their like. Any other bond to one counts as another species, and so as another step. Whether such a layer would form, or last at a process's temperature, isn't tested here. Each reactant and product is at its lowest found, in a cell of its own with the whole layer. But Ru(acac)2(CO)2* was sought by landing the free molecule, so a lower form may lie behind a barrier. A path may pass through such a form, and the values still count from the given one.", "the_layer_alone_in_rev-vdW-DF2": {"copies_by_their_bonds": {"O to 2 Ru (×2)": 1, "C to 1 Ru (×2); O to 1 Ru (×2)": 1}}, "search": "The learned potential PET-MAD began 32 scans, tried tops in 176 further arrangements of the spectators, and refined the lowest. A further search put DFT's top on the clean face among the spectators. DFT tried only the lowest few paths, and a lower one may exist. Moves between sites, of the spectators too, are taken to be faster than the step.", "known_errors": ["Against 15 barriers of small molecules on Ru, Rh, Ir and NiAl, derived from measurements (three are those of functionals that match molecular beams, one of them RPBE), the mean absolute error was 0.41 eV (46% of the mean size) in rev-vdW-DF2, 0.50 (55%) in r²SCAN+rVV10, 0.35 (39%) in optB88-vdW and 0.16 (18%) in RPBE. On average rev-vdW-DF2 put the 7 from the gas 0.56 eV (77%) too low, the 5 splittings on the surface 0.29 eV (31%) too low and the 3 recombinations 0.28 eV (22%) too high. In rev-vdW-DF2, 29 differences between them of over 0.2 eV (0.87 on average) were 58% off, and 86% had the right sign. So rev-vdW-DF2 missed our pass mark (0.2 eV and 25%, with differences under 50% off and 85% right in sign). RPBE met it. Trends between faces are barely tested. No measured case had a halogen, a precursor or a large ligand, or was on Mo or a silicide.", "In all 26 whole reactions that were checked against tabulated enthalpies (of metal halides, carbonyls and RuO₄), all four methods put the way from the gaseous precursor to the film too far uphill, by a mean 1.6 to 1.9 eV a molecule (47% to 57% of the mean size). Their spread doesn't show this error, and how it's shared among the steps is unknown.", "That check is of clean faces. Among spectators only two values were checked, water's binding among O on Ru and CO's barrier to burning among O on Rh (with 0.44 of a layer, against the measured 0.5), and the mean absolute error was 0.18 eV (20% of the mean size) in rev-vdW-DF2, 0.33 (37%) in r²SCAN+rVV10, 0.18 (21%) in optB88-vdW and 0.27 (30%) in RPBE. These are too few for a pass.", "A lower arrangement may exist. A fragment that is no step's reactant has seldom had such a start.", "Of 161 random states and tops on covered faces, a search twice as long from another seed found one lower by over 0.1 eV for 29 (18%), by 1.12 eV at most, and only a higher one for 25. It found one for 1 of the 2 that had none.", "In 14 random cases with no spin in the narrower cells, VASP's r²SCAN+rVV10 gave the saddles' heights over their two ends within 0.008 eV of this program's on average (1.0% of their mean size), and 0.04 eV at worst."], "outcome": "The top is a saddle that was converged on DFT's forces, with a negative curvature along its mode. DFT relaxations from its two sides gave the structures before and after it. Those could stop at 0.05 eV/Å, so either may be a shelf and no true minimum. It's the highest point of a path of several stages, not all of which DFT followed. The reactants are still whole on both sides of this saddle, so it only changes how they're bound. ", "top_above_the_reactants_eV": {"covered": {"rev-vdW-DF2": 0.65, "r²SCAN+rVV10": 0.68, "optB88-vdW": 0.51, "RPBE": -0.33, "range": "1.01 eV, 186% of their mean size (0.17 eV without RPBE)"}, "clean": {"rev-vdW-DF2": 0.28, "r²SCAN+rVV10": 0.12, "optB88-vdW": 0.22, "RPBE": 0.6}}, "top_above_the_free_molecule_eV": {"covered": {"rev-vdW-DF2": -2.33, "r²SCAN+rVV10": -3.18, "optB88-vdW": -2.49, "RPBE": 1.39, "range": "4.57 eV, 195% of their mean size (0.85 eV without RPBE)", "signs": "differ, but only by RPBE's"}, "clean": {"rev-vdW-DF2": -3.34, "r²SCAN+rVV10": -4.15, "optB88-vdW": -3.31, "RPBE": 0.25}}, "rise_of_the_top_from_the_clean_face_eV": {"rev-vdW-DF2": 1.01, "r²SCAN+rVV10": 0.97, "optB88-vdW": 0.82, "RPBE": 1.14, "range": "0.32 eV, 32% of their mean size (0.19 eV without RPBE)", "signs": "agree"}, "entrance": "PET-MAD pressed the molecule through the layer onto the slab and lifted it off in several ways, and DFT relaxed only the highest point of the lowest one or two, with the height of its centre held and springs that keep its bonds from stretching far, which can raise it. A point whose layer then moved by over 0.8 Å is passed over, so the easiest way in may be lower. It lay 4.7 Å from the slab, and at -0.30 eV against the free molecule in rev-vdW-DF2. So no clear barrier over the gas was seen, but the potential may hide one further in. The layer moved by up to 0.5 Å in that relaxation, so a point further in may lie higher.", "rates": {"about": "By transition-state theory, at kT/h over the highest in free energy of the top and the two sides, with no tunnelling, diffusion or count of equivalent paths. Where two fragments meet, a constant is per site, and is to be multiplied by both coverages. The adsorbate's atoms vibrate harmonically on a rigid slab, with imaginary modes and those under 50 cm⁻¹ raised to that, which understates the entropy of what is loosely bound. They leave out the layer's own vibrations and the entropy of its arrangements. The products apart have no energy here, so no rise to them is counted.", "°C": [200, 300, 400], "forward": {"rev-vdW-DF2_zero_point_change_to_the_top_eV": -0.01, "rev-vdW-DF2_prefactor_over_the_top_at_300_°C_per_s": "7.7e+13", "log10_rate_constant_per_s": {"rev-vdW-DF2": [7.0, 8.3, 9.2], "r²SCAN+rVV10": [6.7, 8.0, 9.0], "optB88-vdW": [8.5, 9.5, 10.2], "RPBE": [13.0, 13.1, 13.1], "range": [6.3, 5.1, 4.1], "range_without_RPBE": [1.8, 1.5, 1.2]}}, "from_the_gas": {"about": "Of an ideal gas that is trapped at every collision, and then either leaves or takes this step, on 15 sites a nm². It assumes a free way to where the path begins, which may be a ready hole in the layer, so the real chance may be orders of magnitude lower.", "collisions_per_site_and_s_at_10_Pa": [4300.0, 3900.0, 3600.0], "log10_chance_per_collision_if_the_way_in_is_free": {"rev-vdW-DF2": [0.0, 0.0, 0.0], "r²SCAN+rVV10": [0.0, 0.0, 0.0], "optB88-vdW": [0.0, 0.0, 0.0], "RPBE": [-26.9, -23.7, -21.4], "range": [26.9, 23.7, 21.4], "range_without_RPBE": [0.0, 0.0, 0.0]}}}, "in_rev-vdW-DF2": {"apart": {"Ru(acac)2(CO)2*": "Ru to 1 Ru; C to 1 Ru (×4); O to 1 Ru (×4); C to 2 Ru"}, "along_the_path": {"before": {"eV_against_the_top_on_the_structures_mesh": -0.48, "parting_Ru1–O7_Å": 2.11, "bonded": "Ru to 1 Ru; C to 1 Ru (×2); O to 1 Ru (×4); C to 2 Ru (×2)"}, "top": {"eV_against_the_top_on_the_structures_mesh": 0.0, "parting_Ru1–O7_Å": 2.15, "bonded": "Ru to 1 Ru; O to 1 Ru (×4); C to 1 Ru; C to 2 Ru (×2)"}, "after": {"eV_against_the_top_on_the_structures_mesh": -1.41, "parting_Ru1–O7_Å": 2.52, "bonded": "Ru to 3 Ru; O to 1 Ru (×3); C to 1 Ru (×3)"}}, "at_the_top": {"bonds_to_the_slab_Å": {"Ru1–Ru(s)": [2.79], "O7–Ru(s)": [2.18], "C8–Ru(s)": [2.23], "C10–Ru(s)": [2.46, 2.46], "O15–Ru(s)": [2.07], "O29–Ru(s)": [2.1], "C32–Ru(s)": [2.01, 2.46], "O33–Ru(s)": [2.22]}, "own_bonds_Å": {"C2–C6": 1.5, "Ru1–O7": 2.15, "C6–O7": 1.32, "C6–C8": 1.41, "C8–C10": 1.45, "C10–C11": 1.52, "C10–O15": 1.35, "C16–C20": 1.51, "Ru1–O21": 2.11, "C20–O21": 1.28, "C20–C22": 1.41, "C22–C24": 1.4, "C24–C25": 1.5, "Ru1–O29": 2.26, "C24–O29": 1.29, "Ru1–C30": 1.84, "C30–O31": 1.16, "Ru1–C32": 1.99, "C32–O33": 1.24}, "bader_charge_e": -1.25, "bader_charges_e": {"Ru1": 1.06, "C2": 0.01, "C6": 0.65, "O7": -1.13, "C8": -0.12, "C10": 0.5, "C11": 0.03, "O15": -1.03, "C16": 0.02, "C20": 0.76, "O21": -1.1, "C22": -0.04, "C24": 0.72, "C25": 0.01, "O29": -1.11, "C30": 0.93, "O31": -1.11, "C32": 0.55, "O33": -1.1}, "work_function_eV": {"the_layer_alone": 4.25, "with_it": 3.64}, "moment_of_the_cell_μB": 0.81, "wavenumbers_cm-1": "85i 50 60 61 68 75 83 88 96 99 119 135 137 143 147 161 167 175 182 188 205 207 221 247 264 277 305 310 356 365 374 380 392 415 444 462 467 490 512 516 520 545 559 582 623 627 654 763 779 839 883 919 933 944 983 992 992 1000 1007 1009 1012 1111 1186 1199 1249 1259 1308 1327 1334 1340 1345 1358 1370 1389 1401 1413 1415 1420 1426 1428 1459 1463 1491 1515 1958 2766 2904 2918 2943 2951 2970 2989 3005 3023 3032 3034 3049 3069 3105", "to_the_nearest_spectators_Å": ["H9–H(l) 2.20", "C24–O(l) 2.91"], "structure_Å": "Ru1 0.00 0.00 1.87; C2 2.84 -3.05 2.05; H3 2.06 -3.33 2.77; H4 2.71 -3.73 1.18; H5 3.85 -3.21 2.46; C6 2.61 -1.63 1.64; O7 1.45 -1.37 1.07; C8 3.51 -0.62 2.07; H9 4.34 -0.97 2.68; C10 3.37 0.82 2.00; C11 4.32 1.61 2.88; H12 5.33 1.16 2.89; H13 3.92 1.62 3.91; H14 4.40 2.64 2.53; O15 2.19 1.43 1.74; C16 0.80 -1.86 5.77; H17 0.25 -2.56 6.41; H18 0.90 -0.89 6.29; H19 1.82 -2.24 5.60; C20 0.13 -1.65 4.43; O21 0.73 -0.80 3.68; C22 -1.04 -2.37 4.14; H23 -1.45 -2.98 4.95; C24 -1.70 -2.47 2.91; C25 -2.97 -3.26 2.76; H26 -2.92 -3.87 1.84; H27 -3.17 -3.90 3.63; H28 -3.81 -2.56 2.62; O29 -1.28 -1.86 1.85; C30 -1.30 0.84 2.87; O31 -2.09 1.28 3.60; C32 -0.34 1.59 0.72; O33 -0.63 2.76 0.99; Ru(s) -0.33 0.37 -0.87; Ru(s) 0.97 -2.00 -0.96; Ru(s) 4.32 -0.28 0.02; Ru(s) 2.98 2.17 -0.02; Ru(s) -1.67 -1.91 -0.22; Ru(s) -1.60 2.79 -1.01; H(l) 5.94 -2.02 3.76; O(l) -0.12 -4.65 1.80"}}, "notes": ["Ru(acac)2(CO)2* is bound differently on the clean face (Ru to 2 Ru; C to 1 Ru (×3); O to 1 Ru (×3); C to 3 Ru), so the two faces' values are of unlike states.", "On the clean face, the reactants are still whole on both sides of the saddle, so it only changes how they're bound.", "The two faces' tops are bound in unlike ways, so their difference includes a change of path.", "Where a top lies below the reactants or the products, the barrier is only the rise to the higher of those.", "In RPBE the reactant lies above the free molecule at this structure, so barriers and rates from that state mean little there."], "doubts": ["Some of these results are doubtful; see the notes after them."], "notes_on_the_results": {"doubts": ["In rev-vdW-DF2 1 of 5 starts of Ru(acac)2(CO)2* on the clean face didn't stay as they were. The lowest of those became Ru(acac)2(CO)* + CO*, 0.40 eV below the given state, which may be short-lived."]}, "run_times": ["a search for a fragment's layers with the learned potential PET-MAD (240 atoms): 7,437 s on 16 vCPUs (AMD EPYC).", "anneals by molecular dynamics, and relaxations with a learned potential, and not DFT (128 atoms): 125 s on one shared H100.", "relaxations with a learned potential, and not DFT (128 atoms): 3 s on one shared H100.", "rev-vdW-DF2 relaxation of a slab in our DFT code, 4 runs (128 atoms): 273 to 844 s each on 16 vCPUs (AMD EPYC).", "rev-vdW-DF2 single point on a slab in our DFT code, with a search for lower electronic states, 3 runs (128 to 161 atoms): 76 to 2,286 s each on 16 vCPUs (AMD EPYC, Intel Xeon).", "a search for a fragment's poses with the learned potential PET-MAD (133 atoms): 3,093 s on 16 vCPUs (AMD EPYC).", "a search for a step's saddles with the learned potential PET-MAD, 3 runs (133 to 161 atoms): 3,053 to 8,149 s each on 16 vCPUs (Intel Xeon).", "a search for a fragment's poses among spectators with the learned potential PET-MAD (161 atoms): 3,053 s on 16 vCPUs (AMD EPYC).", "a run of our DFT code that needed more memory (161 atoms): 6,704 s on 16 vCPUs (Intel Xeon).", "rev-vdW-DF2 search for a saddle and its ends in our DFT code, with the learned potential PET-MAD choosing the steps (161 atoms): 17,534 s on 32 vCPUs (Intel Xeon).", "r²SCAN+rVV10 single point on a slab in our DFT code, with a search for lower electronic states, 2 runs (128 to 161 atoms): 462 to 5,547 s each on 16 vCPUs (AMD EPYC).", "optB88-vdW single point on a slab in our DFT code, with a search for lower electronic states, 2 runs (128 to 161 atoms): 91 to 648 s each on 16 vCPUs (AMD EPYC).", "RPBE single point on a slab in our DFT code, with a search for lower electronic states, 2 runs (128 to 161 atoms): 73 to 461 s each on 16 vCPUs (AMD EPYC).", "rev-vdW-DF2 force constants of an adsorbate by finite differences in our DFT code, 6 runs (161 atoms): 2,864 to 9,224 s each on 16 vCPUs (AMD EPYC, Intel Xeon)."]}